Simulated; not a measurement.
{"formula": "TlAgTe", "space_group": "Pnma", "property": "point defect", "of": {"defect": "interstitial H"}, "method": {"name": "HSE06 supercell at one k-point, with the atoms held where r²SCAN+rVV10 left them after a search in PBEsol, and corrected for its size", "program": "VASP 6.6.1, with our DFT code for the band gap and the permittivities, our DFT code for the step to the valence-band top, and pydefect 0.10.1 for the correction", "known_error": "Hydrogen's levels were 0.09 eV from measured ones on average in eight semiconductors. Any check of this hybrid's levels against measurement, here or in the notes, used r²SCAN's step from the supercell's highest filled level to the valence-band top. None was repeated with the hybrid's own step, which is used here. That step is calculated in our DFT code, and is taken to be the same in VASP. At its one k-point the perfect supercell has relaxed to a structure that differs by 0.09 Å (root mean square) from the crystal's own cell. The band edges are that cell's, and the supercell's may differ, so the levels' places in the gap are less sure."}, "notes": ["Charges from +1 to −1 were calculated, in a supercell of 48 atoms whose images lie 11.7 Å apart. There, at one mean-value k-point, away from Γ, VASP relaxed eleven defect structures with PBEsol, and then, with r²SCAN+rVV10, the best at each charge that the defect held. A relaxation stops, often at its first step in the second functional, once it is predicted to gain under 4 meV more in the first or 8 meV in the second, and that gain is counted. One that runs out of steps may have up to 50 meV left. The size correction (after Kumagai and Oba) uses a static permittivity of 30 to 44 by axis.", "Only its likeliest places were calculated, so a lower one may have been missed. Only the nearest neighbours are listed, so longer bonds may be left out.", "The remaining notes are on the crystal's structure and ground state.", "r²SCAN+rVV10 puts Cu's and Ag's filled d levels too high, so such a compound's gap is typically 0.6 to 1.1 eV too narrow, and can close.", "With spin–orbit coupling a gap in r²SCAN+rVV10 is usually too narrow, so it needn't be nearer the real one than the gap without."], "structure": {"cell": {"a": 8.696, "b": 4.885, "c": 7.823}, "sites": [["Tl", "4c", 0.0144, 0.25, 0.1761], ["Ag", "4c", 0.335, 0.25, 0.916], ["Te", "4c", 0.1842, 0.25, 0.6013]], "relaxed_in": "r²SCAN+rVV10", "starting_structure": "a measured one from the Crystallography Open Database"}, "values": {"host_band_gap_eV": 1.08, "stable_charges": [1, -1], "transition_levels": [{"charges": "+1/-1", "above_valence_band_eV": 0.78, "below_conduction_band_eV": 0.31}]}, "ground_state": {"method": "r²SCAN+rVV10", "program": "our DFT code", "energy_above_hull_meV_per_atom": 0, "magnetic_order": "none"}, "notes_on_the_results": {"notes": ["VASP then ran HSE06 on three of the defect's structures and on the perfect cell, with the atoms held. Those are the states that were stable in r²SCAN or might become so, and the hybrid hasn't tested any other charge. The valence-band top is the perfect cell's highest level, moved by HSE06's own step from its k-point to the true top, and the gap of 1.1 eV is HSE06's by our DFT code. These values leave out spin–orbit coupling, which narrows the ground state's gap by 0.25 eV. The step from the perfect cell's highest filled level to the valence-band top is 0.26 eV, by two HSE06 runs in our DFT code on r²SCAN+rVV10's structures: the perfect supercell at its one k-point, and the crystal's own cell on a k-mesh. Having only one k-point shifts that level, usually downwards through the exact exchange, and counting the step from it cancels that error.", "As the Fermi level rises through the gap, the defect's charge goes from +1 to −1. (+1/−1) lies 0.78 eV above the valence-band top and 0.31 eV below the conduction-band bottom. It takes more than one electron at once (negative U), and there the charge 0 lies 0.31 eV higher by a hydrogen-like estimate.", "Counting from the valence-band top, the study from r²SCAN+rVV10's energies, in the same gap, has (+1/−1) at 0.73 eV.", "At a charge of +1, it has 1 Te at 1.75 Å and 1 Ag at 2.08 Å. At a charge of −1, it has 1 Ag at 1.90 Å and 2 Tl at 2.24 Å."]}, "run_times": {"this_property": ["Our DFT code, r²SCAN single point, 2 runs (12 atoms): 9 s (45 k-points) and 13 s (128 k-points) on 4 vCPUs (Intel Xeon 6975P-C).", "Our DFT code, r²SCAN single point with band energies, 5 runs (12 atoms, 72 k-points): from 12 s (bands at 10 k-points) to 38 s (bands at 87 k-points) on 4 vCPUs, summing to 1.9 min.", "Our DFT code, HSE06 single point with band energies (12 atoms, 54 k-points, bands at 8 k-points): 5.2 min on 16 vCPUs (AMD EPYC).", "Our DFT code, HSE06 single point (12 atoms, 54 k-points): 2.1 min on 16 vCPUs (AMD EPYC).", "Our DFT code, r²SCAN single point with band energies (12 atoms, 72 k-points, bands at 4 k-points): 17 s on 4 vCPUs (AMD EPYC).", "Our DFT code, r²SCAN DFPT Γ-point phonons, permittivity and Born charges with their ground state (12 atoms, 72 k-points, 270-point k-mesh for the density and further k-points of its own for the field's response): 3.3 min on 16 vCPUs (AMD EPYC).", "pydefect, finite-size charge corrections, 13 runs: 2 to 3 s each on 4 vCPUs (AMD EPYC), summing to 32 s.", "Our DFT code, HSE06 single point of the perfect supercell for the step to the valence-band top (48 atoms, 1 k-point): 33 s on 16 vCPUs (Intel Xeon).", "Our DFT code, HSE06 single point with band edges for the step to the valence-band top (12 atoms, 60 k-points): 36 s on 16 vCPUs (Intel Xeon).", "Its runs, timed or not, include those on the perfect crystal, and the semilocal search for the defect's structures."]}}